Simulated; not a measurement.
{"formula": "Ba2GdCl7", "space_group": "P2_1/c", "property": "Mössbauer parameters", "of": {"nucleus": "155Gd"}, "method": {"name": "r²SCAN+rVV10", "program": "dft", "known_error": "In our tests its isomer shifts missed 17 measured ones by 0.02 mm/s on average, of a range of 0.7."}, "notes": ["The parameters are for atoms at rest. Velocities are for the γ ray of 86.5 keV. The coupling is eQVzz, for the ground level's tabulated quadrupole moment Q of +1270 mb (Stone, IAEA, INDC(NDS)-0833, 2021).", "The isomer shift is against a source in SmPd₃, from the density at the nucleus by a straight line that is fitted to the measured shifts of 17 sites. Thirteen of those sites are in closely related silicides, and none is in an oxide. In our tests on three metals, Vzz was 0.4 to 1.6 times the measured one.", "Spin–orbit coupling is left out, which can move the gradients at and beside Gd. In our tests it moved some heavy elements' by next to nothing, and Bi's in Bi₂Se₃ by over half.", "The gradients are those of the magnetic state, whose order, uneven filling of the orbitals or slight distortion can give a site a gradient or an asymmetry that the structure's symmetry forbids.", "The remaining notes are on the crystal's structure and ground state.", "The gap of a halide in r²SCAN+rVV10 is typically 25 to 35% too narrow, by our tests.", "r²SCAN+rVV10 can choose the wrong magnetic order, or give one to a crystal that really has none."], "caution": "The crystal's structure or ground state is in some doubt; see the notes after the results.", "structure": {"cell": {"a": 6.763, "b": 15.57, "c": 10.53, "beta": 90.66}, "sites": [["Ba", "4e", 0.2361, 0.0616, 0.3248], ["Ba", "4e", 0.2369, 0.7209, 0.4486], ["Gd", "4e", 0.2825, 0.1266, 0.7839], ["Cl", "4e", 0.0087, 0.242, 0.305], ["Cl", "4e", 0.0104, 0.1044, 0.5843], ["Cl", "4e", 0.2077, 0.5433, 0.2873], ["Cl", "4e", 0.2171, 0.143, 0.0361], ["Cl", "4e", 0.3582, 0.57, 0.6221], ["Cl", "4e", 0.4954, 0.6036, 0.9297], ["Cl", "4e", 0.4963, 0.727, 0.2014]], "relaxed_in": "r²SCAN+rVV10", "starting_structure": "a measured one from the Crystallography Open Database"}, "values": {"sites": {"Gd": {"isomer_shift_mm_per_s": 0.57, "quadrupole_coupling_mm_per_s": -3.14, "Vzz_1e21_V_per_m2": -7.14, "asymmetry": 0.75, "Vzz_axis": "at 42° to its shortest bond (to Cl)"}}}, "ground_state": {"method": "r²SCAN+rVV10", "program": "dft", "energy_above_hull_meV_per_atom": 0, "magnetic_order": "ferromagnetic", "kind_of_order_is_decided_in_this_method": false}, "notes_on_the_results": {"notes": ["No hyperfine field is given, since in our tests at Eu and Gd its contact part was 3 to 8 times the whole measured field.", "The remaining notes are on the crystal's structure and ground state.", "Learned potentials relaxed some other structures of this formula and put them higher, and DFT didn't calculate them, so one may still be lower.", "The magnetic order is undecided, since the lowest states are too close to rank with confidence."]}, "run_times": {"this_property": ["r²SCAN+rVV10 single point with electric field gradients (40 atoms, 36 k-points, spin-polarised): 2.4 min on 16 vCPUs (AMD EPYC)."]}}